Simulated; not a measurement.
{"reaction": "SeMe(OH) → SeMe + OH", "what": "Loss of OH from hydroxo(methyl)selenium as a radical, in the gas", "ligands": {"Me": "methyl", "OH": "hydroxo"}, "about": "Each species is calculated as one uncharged molecule in vacuum, in its lowest form found, whatever its form in a real solid, liquid or vapour. Molecules are chosen to fill series, and some have never been made.", "series": ["Loss of OH from MMe(OH) as a radical, in the gas", "Loss of X from SeMeX as a radical, in the gas", "Loss of OH from Se(OH)Z as a radical, in the gas"], "method": {"program": "The DFT code, in Gaussian basis sets, with all electrons and scalar relativity (X2C).", "structures": "Shapes, conformers and spins were searched with the learned potential OrbMol-v2. The lowest few of each spin were then relaxed in PBE0-D3(BJ), which also gave the harmonic vibrations. That used x2c-TZVPPall on C and H, and the energies' basis on other atoms.", "energies": "Single points on those structures, each with a search for lower electronic states, in x2c-TZVPPall (quadruple zeta from K on) with added diffuse functions, and with no counterpoise correction. Open shells are unrestricted, and so is a singlet where that lowers it. Each species has the spin that is lowest in ωB97M-V, which is the main method. ωB97M(2) is a double hybrid.", "CCSD(T)": "On restricted Hartree–Fock orbitals, in x2c-TZVPPall, plus MP2's change on going to x2c-QZVPPall with added diffuse functions. Hf to Hg instead have cc-pwCVTZ-PP and cc-pwCVQZ-PP, with core potentials. The valence is correlated, with any shells just under it, and the rest is frozen. It isn't extrapolated to a complete basis.", "thermal_terms": "An ideal gas at 1 bar, of rigid rotors with PBE0-D3(BJ)'s unscaled harmonic vibrations. The entropy of modes under about 100 cm⁻¹ is damped by Grimme's formula. Only one conformer counts, so entropies and free energies of floppy molecules are rough. All the methods share these terms, and the spin–orbit shift.", "charges_and_bond_orders": "Intrinsic charges and spin populations come from the DFT code's own form of intrinsic atomic orbitals, and bond orders are Wiberg–Mayer indices in similar orbitals.", "spin_orbit_coupling": "Only degenerate radicals' first-order lowering is counted, from their PBE0 orbitals, or for a free atom from the DFT code's built-in PBE atom."}, "check_against_measurements": "This reaction counts as unchecked, as the check had too few cases like it. On 36 measured main-group bond enthalpies (nearly all to H, halogens or alkyls, and none of them to Ga or In), ωB97M-V is off by a mean of 10 kJ/mol (3.1%), and passes the marks that were set beforehand.", "check_of_the_search": "Of 139 random reactions that were searched again, with 2.5 times the effort and other random starts, 0 of 263 species and 2 of 32 saddles came out over 4 kJ/mol lower. The largest fall in a barrier was 41 kJ/mol (13%). The reaction enthalpies moved by a mean of 0.1 kJ/mol (0.04%). That leaves out 1 whose repeat hadn't ended.", "products_less_reactants": {"enthalpy_at_298_K_kJ_per_mol": {"ωB97M-V": 263.2, "PBE0-D3(BJ)": 260.0, "r²SCAN-D4": 258.0, "ωB97M(2)": 271.6, "CCSD(T)": 263.0}, "agreement": "The 5 values agree on its sign. They span 14 kJ/mol, or 5% of ωB97M-V's.", "its_parts_kJ_per_mol": {"ωB97M-V electronic energy": 288.1, "spin–orbit shift": -11.2, "PBE0-D3(BJ) zero-point energy": -19.1, "heating to 298 K": 5.3}, "PBE0-D3(BJ)_entropy_at_298_K_J_per_mol_K": 135, "ωB97M-V_Gibbs_energy_at_1_bar_kJ_per_mol": {"298 K": 223, "500 K": 195, "700 K": 168}, "D3(BJ)_dispersion's_part_of_PBE0's_value_kJ_per_mol": 3.4}, "the_broken_bond_in_PBE0-D3(BJ)": {"ligand": "OH", "distances_Å": {"Se–O": 1.804}, "bond_order": 0.88, "relaxed_force_constant_N_per_m": 352, "ligand's_intrinsic_charge_e": -0.35, "ligand's_Bader_charge_e": -0.49, "electronic_energy_to_part_the_unrelaxed_fragments_kJ_per_mol": 285, "their_relaxation_afterwards_kJ_per_mol": {"the rest": 0, "the ligand": 0}}, "ceilings_on_the_rate": {"method": "A rough ceiling, as no path was searched: the equilibrium constant, times the rate at which the two products would rejoin if every collision of hard spheres 5 Å across did so, and at most kT/h. A barrier to rejoining, a change of spin or the need to line up makes the real rate lower, perhaps by powers of ten. It's the forward rate alone, in the high-pressure limit, so a small molecule at a reactor's pressure can be far slower, and a surface far faster. The rates aren't checked against measurements, and an error of 10 kJ/mol changes one 8-fold at 300 °C. The methods share their entropies, whose error can be tenfold too, and isn't in the spread.", "200 °C": {"log10_of_the_rate_per_s": {"ωB97M-V": -12.0, "PBE0-D3(BJ)": -11.6, "r²SCAN-D4": -11.4, "ωB97M(2)": -12.9, "CCSD(T)": -12.0}, "spread_across_methods_in_powers_of_ten": 1.5, "in_ωB97M-V": {"set_by": "the products' parting", "ΔH_kJ_per_mol": 264, "log10_of_the_prefactor_of_exp(−ΔH/RT)_per_s": 17.1}}, "300 °C": {"log10_of_the_rate_per_s": {"ωB97M-V": -6.9, "PBE0-D3(BJ)": -6.6, "r²SCAN-D4": -6.5, "ωB97M(2)": -7.7, "CCSD(T)": -6.9}, "spread_across_methods_in_powers_of_ten": 1.2, "in_ωB97M-V": {"set_by": "the products' parting", "ΔH_kJ_per_mol": 264, "log10_of_the_prefactor_of_exp(−ΔH/RT)_per_s": 17.1}}, "400 °C": {"log10_of_the_rate_per_s": {"ωB97M-V": -3.4, "PBE0-D3(BJ)": -3.1, "r²SCAN-D4": -3.0, "ωB97M(2)": -4.0, "CCSD(T)": -3.4}, "spread_across_methods_in_powers_of_ten": 1.1, "in_ωB97M-V": {"set_by": "the products' parting", "ΔH_kJ_per_mol": 263, "log10_of_the_prefactor_of_exp(−ΔH/RT)_per_s": 17.1}}}, "species": [{"species": "SeMe(OH)", "name": "hydroxo(methyl)selenium", "formula": "CH4OSe", "spin": "singlet", "starts_relaxed": {"by the learned potential": 32, "by DFT, until clearly higher": 3}, "in_PBE0-D3(BJ)": {"bonds_to_the_centre": [{"ligand": "Me", "count": 1, "distances_Å": {"Se–C": 1.932}, "bond_order": 1.0, "relaxed_force_constant_N_per_m": 262, "ligand's_intrinsic_charge_e": -0.07}, {"ligand": "OH", "count": 1, "distances_Å": {"Se–O": 1.804}, "bond_order": 0.88, "relaxed_force_constant_N_per_m": 352, "ligand's_intrinsic_charge_e": -0.35}], "angles_degrees": {"C–Se–O": [98]}, "centre's_charge_e": {"intrinsic": 0.42, "Bader": 0.57}, "dipole_moment_D": 1.91, "highest_filled_level_eV": -6.33, "orbital_gap_eV": 5.4, "zero_point_energy_kJ_per_mol": 133.9, "entropy_at_298_K_J_per_mol_K": 303, "strongest_harmonic_infrared_bands_[cm⁻¹,km/mol]": [[359, 85], [668, 58], [1111, 48], [1466, 11], [3868, 81]], "atoms_Å": "Se 0.000 0.000 0.000; C -0.512 0.769 -1.697; H -1.577 0.614 -1.860; H 0.056 0.226 -2.454; H -0.259 1.826 -1.739; O -1.155 0.898 1.055; H -0.696 1.683 1.364"}}, {"species": "SeMe", "name": "methylselenium", "formula": "CH3Se", "spin": "doublet", "⟨S²⟩_in_ωB97M-V": 0.753, "starts_relaxed": {"by the learned potential": 16, "by DFT, until clearly higher": 3}, "in_PBE0-D3(BJ)": {"bonds_to_the_centre": [{"ligand": "Me", "count": 1, "distances_Å": {"Se–C": 1.932}, "bond_order": 1.06, "relaxed_force_constant_N_per_m": 264, "ligand's_intrinsic_charge_e": -0.04}], "centre's_charge_e": {"intrinsic": 0.04, "Bader": 0.06}, "centre's_intrinsic_spin_population": 0.99, "dipole_moment_D": 1.49, "highest_filled_level_eV": -6.3, "orbital_gap_eV": 2.54, "zero_point_energy_kJ_per_mol": 92.3, "entropy_at_298_K_J_per_mol_K": 254, "strongest_harmonic_infrared_bands_[cm⁻¹,km/mol]": [[520, 29], [1366, 6], [1459, 12], [3056, 5], [3144, 7]], "atoms_Å": "Se 0.000 0.000 0.000; C -0.362 -0.458 -1.841; H -1.317 -0.046 -2.160; H 0.434 0.002 -2.432; H -0.327 -1.535 -1.984"}}, {"species": "OH", "name": "hydroxyl radical", "formula": "HO", "smiles": "[OH]", "spin": "doublet", "⟨S²⟩_in_ωB97M-V": 0.753}], "run_times": ["search over shapes, conformers and spins, with the learned potential OrbMol-v2, 3 runs (2 to 7 atoms): 14 to 28 s each on 4 vCPUs (AMD EPYC, Intel Xeon).", "PBE0-D3(BJ) relaxations and vibrations, in the DFT code, 3 runs (2 to 7 atoms): 5 to 142 s each on 4 vCPUs (AMD EPYC).", "single points in four functionals, with PBE0's charges and bond orders, in the DFT code, 3 runs (2 to 7 atoms): 8 to 68 s each on 4 vCPUs (AMD EPYC).", "CCSD(T) in a triple-zeta basis, and MP2 in a quadruple-zeta one, in the DFT code (7 atoms): 21 s on 8 vCPUs (AMD EPYC).", "CCSD(T) in a triple-zeta basis, and MP2 in a quadruple-zeta one, in the DFT code, 2 runs (2 to 5 atoms): 3 to 53 s each on 4 vCPUs (AMD EPYC).", "PBE0-D3(BJ) single points of the two unrelaxed fragments, in the DFT code (5 atoms): 8 s on 4 vCPUs (AMD EPYC)."]}